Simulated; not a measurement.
{"molecule": "P(CF3)3", "what": "The cross section and rate for the ionisation of tris(trifluoromethyl)phosphine by electrons, with its polarisability, in the gas", "formula": "C3F9P", "ligands": {"CF3": "trifluoromethyl"}, "about": "Each species is calculated as one molecule in vacuum, in its lowest form found. Molecules are chosen to fill series, and some have never been made.", "series": ["The ions of M(CF3)3, in the gas", "The ions of PX3, in the gas", "The ions of PH₃₋ₙ(CF3)ₙ, in the gas", "The ions of P(CF3)ₙ, in the gas"], "method": {"structure": "The lowest form found of the neutral, a singlet, from starts that the learned potential OrbMol-v2 proposed. It was relaxed in ωB97X-D3(BJ), in PySCF.", "cross_section": "The binary-encounter-Bethe (BEB) model of Kim and Rudd (Phys. Rev. A 50, 3954), a formula with no fitted constant, on the binding and kinetic energies of Hartree–Fock orbitals from PySCF 2.15.1. Those are in def2-TZVP. The level with the largest share (95%) of the orbital that ωB97X-D3(BJ)'s ion lacks is moved to ωB97M-V's vertical ionisation energy, as is any that lies above that, and the others keep Hartree–Fock's energies, which are often too deep. The rates depend strongly on those levels, so they're rougher than the peak. It's the total over all the ions that a collision gives, but leaves out excitation followed by autoionisation. Orbitals of like energies are listed together. Atoms beyond Ne have that basis uncontracted, and SBKJC core potentials, after Huo and Kim (Chem. Phys. Lett. 319, 576). Ionisation from those cores is left out.", "on_G₀W₀'s_levels": "The same sum, on ωB97X-D3(BJ)'s orbitals in that basis, with their binding energies from PySCF's G₀W₀ (density-fitted, by analytic continuation), and with no level moved. Each estimates a band of the photoelectron spectrum, without spin–orbit coupling, though beyond about 20 eV a real band often breaks up into satellites. Levels that DFT puts deeper than 40 eV only keep DFT's energies, and are marked so. A level's make-up is Löwdin's, in the free atoms' orbitals.", "dipole_and_polarisability": "ωB97M-V without its VV10 term, in PySCF, with all electrons in x2c-TZVPPall and diffuse functions. The polarisability is the electronic part alone, from the dipole in small static fields."}, "checks_against_measurements": ["On 13 measured peak cross sections of main-group molecules (etchants, CO2 and halides of Si, Ga, Ge and Sn), BEB on Hartree–Fock's levels is off by a mean of 1.54 Å² (20.6%), and it misses the limits that were set beforehand (20% in values, 50% in their differences, and 85% of those with the right sign). Its mean signed error is -9.8%, and its largest is 3.71 Å². Its differences between related molecules are 38% off, and 10 of the 11 that are clearly not zero have the right sign. On those 13, BEB on G₀W₀'s levels is off by 22.7%, and misses the limits too. On 7 more (alcohols, oxides of nitrogen and C2H2), which are too few to judge, the two are off by 12.5% and 20.6%, or 16.1% and 19.5% with a rough value for SiMe4.", "The rates, and the cross sections away from the peak, aren't checked.", "On 240 measured photoelectron bands up to 20 eV, of 50 small closed-shell molecules with no metal (matched in order), G₀W₀ is off by a mean of 0.24 eV (1.6%) and at most 1.0 eV, which passes the limit of 3% that was set beforehand. On 58 measured first bands of closed shells, many with heavy atoms, G₀W₀ is off by a mean of 0.15 eV (1.3%) and at most 0.5 eV, which passes the limit of 3% that was set beforehand. Radicals' aren't checked.", "On 16 measured polarisabilities (of hydrides, halides, three metallocenes and OsO4), ωB97M-V is off by a mean of 0.31 Å³ (3.6%), which passes the limit of 6% that was set beforehand, as do its trends. It had no case like this one, so this counts as unchecked."], "vertical_ionisation_energy_eV": {"ωB97M-V": 11.56, "PBE0-D3(BJ)": 11.35, "r²SCAN-D4": 11.11, "B2GP-PLYP-D3(BJ)": 11.57}, "Hartree–Fock_orbitals_[binding_eV,kinetic_eV,electrons]": [[12.5, 28.6, 2, "moved to the ionisation energy"], [15.2, 63.2, 4], [18.6, 94.0, 12], [19.1, 89.6, 6], [19.7, 72.1, 2], [20.2, 84.6, 12], [22.8, 72.7, 6], [23.3, 72.5, 10], [25.4, 63.2, 2], [27.2, 78.7, 4], [29.4, 46.1, 2], [45.3, 105.1, 12], [47.9, 91.4, 6], [314.2, 436.5, 6], [717.6, 1013.4, 18]], "BEB_cross_section_Å²": {"12 eV": 0.0428, "15 eV": 0.346, "20 eV": 1.24, "30 eV": 5.17, "50 eV": 10.4, "70 eV": 12.9, "100 eV": 14.2, "200 eV": 13.3, "500 eV": 8.97, "1000 eV": 5.76}, "its_peak": {"eV": 120, "Å²": 14.3}, "BEB_rate_coefficient_for_Maxwellian_electrons_m³_per_s": {"kT = 2 eV": {"value": 5.4e-17, "with_the_methods'_highest_and_lowest_ionisation_energies": [5.3e-17, 6.8e-17]}, "kT = 3 eV": {"value": 6.2e-16, "with_the_methods'_highest_and_lowest_ionisation_energies": [6.2e-16, 7.2e-16]}, "kT = 5 eV": {"value": 6.2e-15, "with_the_methods'_highest_and_lowest_ionisation_energies": [6.2e-15, 6.6e-15]}, "kT = 10 eV": {"value": 5.1e-14, "with_the_methods'_highest_and_lowest_ionisation_energies": [5.1e-14, 5.3e-14]}}, "on_G₀W₀'s_levels": {"G₀W₀_levels_[binding_eV,kinetic_eV,electrons,make-up]": [[11.8, 34.3, 2, "62% P 3p"], [13.6, 69.8, 4, "56% F 2p, 21% P 3p"], [16.0, 96.5, 8, "100% F 2p"], [16.3, 94.1, 4, "99% F 2p"], [16.7, 90.0, 6, "97% F 2p"], [17.5, 85.5, 10, "99% F 2p"], [17.6, 76.1, 4, "87% F 2p"], [20.2, 67.0, 4, "65% F 2p, 24% C 2p"], [20.9, 77.0, 8, "74% F 2p"], [21.1, 69.5, 4, "65% F 2p, 21% C 2p"], [22.7, 68.4, 2, "58% F 2p"], [24.2, 82.0, 4, "52% F 2p, 21% C 2s"], [25.4, 41.6, 2, "27% P 3s, 26% C 2p"], [38.9, 105.5, 12, "82% F 2s"], [40.3, 89.7, 6, "68% F 2s, 21% C 2s", "DFT's"], [287.4, 436.0, 6, "100% C 1s", "DFT's"], [675.6, 1012.8, 18, "100% F 1s", "DFT's"]], "BEB_cross_section_Å²": {"12 eV": 0.0152, "15 eV": 0.379, "20 eV": 2.18, "30 eV": 7.31, "50 eV": 13.3, "70 eV": 15.9, "100 eV": 17.2, "200 eV": 15.8, "500 eV": 10.5, "1000 eV": 6.69}, "its_peak": {"eV": 113, "Å²": 17.3}, "BEB_rate_coefficient_for_Maxwellian_electrons_m³_per_s": {"kT = 2 eV": 6.4e-17, "kT = 3 eV": 8.5e-16, "kT = 5 eV": 8.9e-15, "kT = 10 eV": 7e-14}, "agreement": "Its first level, at 11.81 eV, is 2% above ωB97M-V's vertical ionisation energy. Its peak is 21% above that on Hartree–Fock's levels, and its rate at kT = 3 eV is 38% above theirs."}, "in_ωB97M-V": {"dipole_moment_D": 1.01, "mean_polarisability_Å³": 10.6}, "atoms_in_ωB97X-D3(BJ)_Å": "P 0.000 0.000 0.000; F -2.295 1.159 -0.609; C -1.877 -0.064 -0.235; F -2.326 -0.950 -1.130; F -2.442 -0.355 0.949; F -0.348 -2.544 0.624; C 0.381 -1.836 -0.258; F 1.681 -2.039 0.016; F 0.141 -2.319 -1.481; F 0.404 1.976 -1.707; C 0.477 0.634 -1.718; F 1.755 0.286 -1.956; F -0.272 0.194 -2.735", "run_times": ["ωB97X-D3(BJ) relaxations of a neutral species, with its vibrations, and its single points in four functionals and with spin–orbit coupling, and its ions at that structure, its Hartree–Fock orbitals and its dipole in small fields, in PySCF (13 atoms): 626 s on 16 vCPUs (AMD EPYC).", "ωB97X-D3(BJ) single points of a neutral and its cation, with the neutral's Hartree–Fock orbitals and G0W0 levels, in PySCF (13 atoms): 277 s on 16 vCPUs (AMD EPYC)."]}